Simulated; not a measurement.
{"series": "on hydroxylated α-Al₂O₃(0001), with 15.3 bridging OH per nm²: first a precursor of Al binds at O–H and loses Me as CH₄; and in this step H₂O₂ puts one oxygen into the grafted atom's bond to Me", "what_changes": "the rest of the precursor", "about": "These values are gathered from the members' own records, and the series may have further members that aren't given here. A pair of members is compared in the methods that have both. The methods disagree on it if two put it in opposite orders, each by more than any stated margin, and it's otherwise too close to tell if one is within that margin. Signs are counted likewise. A percentage is null where the mean size is within the margin. Agreement between methods doesn't show that they're right.", "quantities": [{"quantity": "the barrier from the lowest earlier minimum on the surface to the saddle, in eV", "methods_and_checks": ["Plane-wave PAW DFT on slabs in the DFT code, with no zero-point terms. A learned potential proposed the structures, r²SCAN+rVV10 converged them, and any other method is a single point on those. This sort of step hasn't been checked against measurements. Where 17 of our saddles' energies from the gas were set against experiments, mostly for small molecules on silicon and metals, r²SCAN+rVV10 was off by 0.38 eV on average (70% of their mean size), and too low in 16. On the same structures the error was 0.30 eV (55%) in rev-vdW-DF2, 0.28 eV (51%) in RPBE. RPBE has no dispersion term, so can put a state that dispersion binds, as it does a large adsorbed molecule, far too high. The methods' agreement is therefore also counted without it."], "members": [{"member": "AlMe₂(OiPr) monomer", "r²SCAN+rVV10": 0.53, "HSE06-D3(BJ)": 1.02, "rev-vdW-DF2": 0.46, "RPBE": 0.58, "ωB97M-V": 1.24}, {"member": "AlMe₃ monomer", "r²SCAN+rVV10": 0.35, "HSE06-D3(BJ)": 0.68, "rev-vdW-DF2": 0.2, "RPBE": 0.16, "ωB97M-V": 0.88}], "agreement": {"margin": 0.03, "all methods but RPBE": {"on_each_member's_sign": {"agree": 2, "disagree": 0}, "on_each_pair's_order": {"agree": 1, "disagree": 0}}, "all methods": {"on_each_member's_sign": {"agree": 2, "disagree": 0}, "on_each_pair's_order": {"agree": 1, "disagree": 0}}, "HSE06-D3(BJ) against r²SCAN+rVV10": {"on_each_member's_sign": {"agree": 2, "disagree": 0}, "on_each_pair's_order": {"agree": 1, "disagree": 0}, "mean_difference": 0.41, "mean_absolute_difference_as_percent_of_the_mean_size": 93.2, "mean_absolute_difference_in_changes_between_members_as_percent_of_their_mean_size": 88.9}, "rev-vdW-DF2 against r²SCAN+rVV10": {"on_each_member's_sign": {"agree": 2, "disagree": 0}, "on_each_pair's_order": {"agree": 1, "disagree": 0}, "mean_difference": -0.11, "mean_absolute_difference_as_percent_of_the_mean_size": 25.0, "mean_absolute_difference_in_changes_between_members_as_percent_of_their_mean_size": 44.4}, "ωB97M-V against r²SCAN+rVV10": {"on_each_member's_sign": {"agree": 2, "disagree": 0}, "on_each_pair's_order": {"agree": 1, "disagree": 0}, "mean_difference": 0.62, "mean_absolute_difference_as_percent_of_the_mean_size": 140.9, "mean_absolute_difference_in_changes_between_members_as_percent_of_their_mean_size": 100.0}, "RPBE against r²SCAN+rVV10": {"on_each_member's_sign": {"agree": 2, "disagree": 0}, "on_each_pair's_order": {"agree": 1, "disagree": 0}, "mean_difference": -0.07, "mean_absolute_difference_as_percent_of_the_mean_size": 27.3, "mean_absolute_difference_in_changes_between_members_as_percent_of_their_mean_size": 133.3}}}, {"quantity": "the largest rise on the whole way from the reactants to the products, any desorption included, in eV", "methods_and_checks": ["Plane-wave PAW DFT on slabs in the DFT code, with no zero-point terms. A learned potential proposed the structures, r²SCAN+rVV10 converged them, and any other method is a single point on those. This sort of step hasn't been checked against measurements. Where 17 of our saddles' energies from the gas were set against experiments, mostly for small molecules on silicon and metals, r²SCAN+rVV10 was off by 0.38 eV on average (70% of their mean size), and too low in 16. On the same structures the error was 0.30 eV (55%) in rev-vdW-DF2, 0.28 eV (51%) in RPBE. RPBE has no dispersion term, so can put a state that dispersion binds, as it does a large adsorbed molecule, far too high. The methods' agreement is therefore also counted without it."], "members": [{"member": "AlMe₂(OiPr) monomer", "r²SCAN+rVV10": 0.74, "HSE06-D3(BJ)": 1.02, "rev-vdW-DF2": 0.68, "RPBE": 0.58, "ωB97M-V": 1.24}, {"member": "AlMe₃ monomer", "r²SCAN+rVV10": 0.76, "HSE06-D3(BJ)": 0.7, "rev-vdW-DF2": 0.72, "RPBE": 0.3, "ωB97M-V": 0.88}], "agreement": {"margin": 0.03, "all methods but RPBE": {"on_each_member's_sign": {"agree": 2, "disagree": 0}, "on_each_pair's_order": {"agree": 0, "disagree": 1}}, "all methods": {"on_each_member's_sign": {"agree": 2, "disagree": 0}, "on_each_pair's_order": {"agree": 0, "disagree": 1}}, "HSE06-D3(BJ) against r²SCAN+rVV10": {"on_each_member's_sign": {"agree": 2, "disagree": 0}, "on_each_pair's_order": {"agree": 0, "disagree": 0, "too_close_to_tell": 1}, "mean_difference": 0.11, "mean_absolute_difference_as_percent_of_the_mean_size": 22.7, "mean_absolute_difference_in_changes_between_members_as_percent_of_their_mean_size": null}, "rev-vdW-DF2 against r²SCAN+rVV10": {"on_each_member's_sign": {"agree": 2, "disagree": 0}, "on_each_pair's_order": {"agree": 0, "disagree": 0, "too_close_to_tell": 1}, "mean_difference": -0.05, "mean_absolute_difference_as_percent_of_the_mean_size": 6.7, "mean_absolute_difference_in_changes_between_members_as_percent_of_their_mean_size": null}, "ωB97M-V against r²SCAN+rVV10": {"on_each_member's_sign": {"agree": 2, "disagree": 0}, "on_each_pair's_order": {"agree": 0, "disagree": 0, "too_close_to_tell": 1}, "mean_difference": 0.31, "mean_absolute_difference_as_percent_of_the_mean_size": 41.3, "mean_absolute_difference_in_changes_between_members_as_percent_of_their_mean_size": null}, "RPBE against r²SCAN+rVV10": {"on_each_member's_sign": {"agree": 2, "disagree": 0}, "on_each_pair's_order": {"agree": 0, "disagree": 0, "too_close_to_tell": 1}, "mean_difference": -0.31, "mean_absolute_difference_as_percent_of_the_mean_size": 41.3, "mean_absolute_difference_in_changes_between_members_as_percent_of_their_mean_size": null}}}, {"quantity": "the saddle's energy from the gas, in eV", "methods_and_checks": ["Plane-wave PAW DFT on slabs in the DFT code, with no zero-point terms. A learned potential proposed the structures, r²SCAN+rVV10 converged them, and any other method is a single point on those. This sort of step hasn't been checked against measurements. Where 17 of our saddles' energies from the gas were set against experiments, mostly for small molecules on silicon and metals, r²SCAN+rVV10 was off by 0.38 eV on average (70% of their mean size), and too low in 16. On the same structures the error was 0.30 eV (55%) in rev-vdW-DF2, 0.28 eV (51%) in RPBE. RPBE has no dispersion term, so can put a state that dispersion binds, as it does a large adsorbed molecule, far too high. The methods' agreement is therefore also counted without it."], "members": [{"member": "AlMe₂(OiPr) monomer", "r²SCAN+rVV10": -0.49, "HSE06-D3(BJ)": 0.08, "rev-vdW-DF2": -0.51, "RPBE": 0.23, "ωB97M-V": 0.29}, {"member": "AlMe₃ monomer", "r²SCAN+rVV10": -0.5, "HSE06-D3(BJ)": 0.0, "rev-vdW-DF2": -0.51, "RPBE": 0.23, "ωB97M-V": 0.12}], "agreement": {"margin": 0.03, "all methods but RPBE": {"on_each_member's_sign": {"agree": 0, "disagree": 2}, "on_each_pair's_order": {"agree": 0, "disagree": 0, "too_close_to_tell": 1}}, "all methods": {"on_each_member's_sign": {"agree": 0, "disagree": 2}, "on_each_pair's_order": {"agree": 0, "disagree": 0, "too_close_to_tell": 1}}, "HSE06-D3(BJ) against r²SCAN+rVV10": {"on_each_member's_sign": {"agree": 0, "disagree": 1, "too_close_to_tell": 1}, "on_each_pair's_order": {"agree": 0, "disagree": 0, "too_close_to_tell": 1}, "mean_difference": 0.535, "mean_absolute_difference_as_percent_of_the_mean_size": 108.1, "mean_absolute_difference_in_changes_between_members_as_percent_of_their_mean_size": null}, "rev-vdW-DF2 against r²SCAN+rVV10": {"on_each_member's_sign": {"agree": 2, "disagree": 0}, "on_each_pair's_order": {"agree": 0, "disagree": 0, "too_close_to_tell": 1}, "mean_difference": -0.015, "mean_absolute_difference_as_percent_of_the_mean_size": 3.0, "mean_absolute_difference_in_changes_between_members_as_percent_of_their_mean_size": null}, "ωB97M-V against r²SCAN+rVV10": {"on_each_member's_sign": {"agree": 0, "disagree": 2}, "on_each_pair's_order": {"agree": 0, "disagree": 0, "too_close_to_tell": 1}, "mean_difference": 0.7, "mean_absolute_difference_as_percent_of_the_mean_size": 141.4, "mean_absolute_difference_in_changes_between_members_as_percent_of_their_mean_size": null}, "RPBE against r²SCAN+rVV10": {"on_each_member's_sign": {"agree": 0, "disagree": 2}, "on_each_pair's_order": {"agree": 0, "disagree": 0, "too_close_to_tell": 1}, "mean_difference": 0.725, "mean_absolute_difference_as_percent_of_the_mean_size": 146.5, "mean_absolute_difference_in_changes_between_members_as_percent_of_their_mean_size": null}}}, {"quantity": "the adsorption energy, in eV", "methods_and_checks": ["Plane-wave PAW DFT on slabs in the DFT code, with no zero-point terms. A learned potential proposed the structures, r²SCAN+rVV10 converged them, and any other method is a single point on those. This sort of step hasn't been checked against measurements. Where 17 of our saddles' energies from the gas were set against experiments, mostly for small molecules on silicon and metals, r²SCAN+rVV10 was off by 0.38 eV on average (70% of their mean size), and too low in 16. On the same structures the error was 0.30 eV (55%) in rev-vdW-DF2, 0.28 eV (51%) in RPBE. RPBE has no dispersion term, so can put a state that dispersion binds, as it does a large adsorbed molecule, far too high. The methods' agreement is therefore also counted without it."], "members": [{"member": "AlMe₂(OiPr) monomer", "r²SCAN+rVV10": -1.02, "HSE06-D3(BJ)": -0.94, "rev-vdW-DF2": -0.97, "RPBE": -0.36, "ωB97M-V": -0.94}, {"member": "AlMe₃ monomer", "r²SCAN+rVV10": -0.85, "HSE06-D3(BJ)": -0.68, "rev-vdW-DF2": -0.7, "RPBE": 0.07, "ωB97M-V": -0.76}], "agreement": {"margin": 0.03, "all methods but RPBE": {"on_each_member's_sign": {"agree": 2, "disagree": 0}, "on_each_pair's_order": {"agree": 1, "disagree": 0}}, "all methods": {"on_each_member's_sign": {"agree": 1, "disagree": 1}, "on_each_pair's_order": {"agree": 1, "disagree": 0}}, "HSE06-D3(BJ) against r²SCAN+rVV10": {"on_each_member's_sign": {"agree": 2, "disagree": 0}, "on_each_pair's_order": {"agree": 1, "disagree": 0}, "mean_difference": 0.125, "mean_absolute_difference_as_percent_of_the_mean_size": 13.4, "mean_absolute_difference_in_changes_between_members_as_percent_of_their_mean_size": 52.9}, "rev-vdW-DF2 against r²SCAN+rVV10": {"on_each_member's_sign": {"agree": 2, "disagree": 0}, "on_each_pair's_order": {"agree": 1, "disagree": 0}, "mean_difference": 0.1, "mean_absolute_difference_as_percent_of_the_mean_size": 10.7, "mean_absolute_difference_in_changes_between_members_as_percent_of_their_mean_size": 58.8}, "ωB97M-V against r²SCAN+rVV10": {"on_each_member's_sign": {"agree": 2, "disagree": 0}, "on_each_pair's_order": {"agree": 1, "disagree": 0}, "mean_difference": 0.085, "mean_absolute_difference_as_percent_of_the_mean_size": 9.1, "mean_absolute_difference_in_changes_between_members_as_percent_of_their_mean_size": 5.9}, "RPBE against r²SCAN+rVV10": {"on_each_member's_sign": {"agree": 1, "disagree": 1}, "on_each_pair's_order": {"agree": 1, "disagree": 0}, "mean_difference": 0.79, "mean_absolute_difference_as_percent_of_the_mean_size": 84.5, "mean_absolute_difference_in_changes_between_members_as_percent_of_their_mean_size": 152.9}}}, {"quantity": "the reaction energy, in eV", "methods_and_checks": ["Plane-wave PAW DFT on slabs in the DFT code, with no zero-point terms. A learned potential proposed the structures, r²SCAN+rVV10 converged them, and any other method is a single point on those. This sort of step hasn't been checked against measurements. Where 17 of our saddles' energies from the gas were set against experiments, mostly for small molecules on silicon and metals, r²SCAN+rVV10 was off by 0.38 eV on average (70% of their mean size), and too low in 16. On the same structures the error was 0.30 eV (55%) in rev-vdW-DF2, 0.28 eV (51%) in RPBE. RPBE has no dispersion term, so can put a state that dispersion binds, as it does a large adsorbed molecule, far too high. The methods' agreement is therefore also counted without it."], "members": [{"member": "AlMe₂(OiPr) monomer", "r²SCAN+rVV10": -3.98, "HSE06-D3(BJ)": -3.95, "rev-vdW-DF2": -3.8, "RPBE": -3.53, "ωB97M-V": -4.0}, {"member": "AlMe₃ monomer", "r²SCAN+rVV10": -4.19, "HSE06-D3(BJ)": -4.17, "rev-vdW-DF2": -4.05, "RPBE": -3.84, "ωB97M-V": -4.21}], "agreement": {"margin": 0.03, "all methods but RPBE": {"on_each_member's_sign": {"agree": 2, "disagree": 0}, "on_each_pair's_order": {"agree": 1, "disagree": 0}}, "all methods": {"on_each_member's_sign": {"agree": 2, "disagree": 0}, "on_each_pair's_order": {"agree": 1, "disagree": 0}}, "HSE06-D3(BJ) against r²SCAN+rVV10": {"on_each_member's_sign": {"agree": 2, "disagree": 0}, "on_each_pair's_order": {"agree": 1, "disagree": 0}, "mean_difference": 0.025, "mean_absolute_difference_as_percent_of_the_mean_size": 0.6, "mean_absolute_difference_in_changes_between_members_as_percent_of_their_mean_size": 4.8}, "rev-vdW-DF2 against r²SCAN+rVV10": {"on_each_member's_sign": {"agree": 2, "disagree": 0}, "on_each_pair's_order": {"agree": 1, "disagree": 0}, "mean_difference": 0.16, "mean_absolute_difference_as_percent_of_the_mean_size": 3.9, "mean_absolute_difference_in_changes_between_members_as_percent_of_their_mean_size": 19.0}, "ωB97M-V against r²SCAN+rVV10": {"on_each_member's_sign": {"agree": 2, "disagree": 0}, "on_each_pair's_order": {"agree": 1, "disagree": 0}, "mean_difference": -0.02, "mean_absolute_difference_as_percent_of_the_mean_size": 0.5, "mean_absolute_difference_in_changes_between_members_as_percent_of_their_mean_size": 0.0}, "RPBE against r²SCAN+rVV10": {"on_each_member's_sign": {"agree": 2, "disagree": 0}, "on_each_pair's_order": {"agree": 1, "disagree": 0}, "mean_difference": 0.4, "mean_absolute_difference_as_percent_of_the_mean_size": 9.8, "mean_absolute_difference_in_changes_between_members_as_percent_of_their_mean_size": 47.6}}}]}